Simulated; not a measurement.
{"material": "amorphous Ti₆₂Hf₃₈ oxide", "family": "optical oxide films and glasses", "design": {"base": "Ti", "second": "Hf", "second_percent": 38, "third": null, "third_percent": 0, "fourth": null, "fourth_percent": 0}, "nominal_atomic_percent": {"Hf": 12.67, "O": 66.67, "Ti": 20.67}, "method": "One cell of this glass, which learned potentials quenched from the melt and DFT then relaxed. One cell's values scatter about the glass's. Springs kept the hot anions from pairing. So fast a quench leaves more disorder than a real glass has, and the composition may really crystallise or unmix. VASP then calculated the cells in r²SCAN+rVV10 at one k-point, without spin. A cell counts as relaxed if no force is over 0.15 eV/Å. A learned potential proposes how the ions follow a strain or a field, and directions in which it slides are pinned. That can leave one cell's modulus a fifth too high. The moduli are Voigt's averages, an upper bound. Neighbours are counted within 1.32 times the cation's usual distance to its three nearest anions, and their means are over the cations. The mean bond length averages each kind of bond's median. The formation energy is from the elements' crystals and molecules, whose runs had their own cutoff and k-meshes, with no correction. The electrons' responses are plain r²SCAN's. The spectrum is of independent electrons on a finer mesh, with the empty bands raised by HSE06's shift. Tauc's line is fitted where α is 30,000 to 200,000 per cm, and no gap is given where it ends well below the cells' lowest transitions. The index is at 633 nm, from ε∞ in a finite field, with that spectrum's dispersion.", "check_against_measurements": {"summary": "Against measurements on dense films and bulk glasses of oxides and oxynitrides, this method's mean error, and its root-mean-square error in a change, were: density 1% low and 5% (45 cases); Young's modulus 18% low and 21% (29 cases); index 1% high and 3% (34 cases); dielectric constant κ 3% low and 37% (76 cases); Tauc gap 13% low and 23% (31 cases, and 1 with no value). Over amorphous materials of all sorts, they were 1% high and 2% for 50 bond lengths, and 1% high and 13% for 53 coordination numbers. No formation energy or thermal conductivity was compared.", "properties": {"density": {"bar": "met", "least_change_taken_as_resolved": "12%"}, "Young's modulus": {"bar": "missed, with an error in a change of 21% (23% among films), against a bar of 11% and 64% for predicting no change", "least_change_taken_as_resolved": "26%"}, "refractive index": {"bar": "missed, with an error in a change of 4.1% among films, against a bar of 3.5% and 19% for predicting no change", "least_change_taken_as_resolved": "7%"}, "dielectric constant κ": {"bar": "missed, with an error in a change of 37% (45% among films), against a bar of 15% and 90% for predicting no change", "least_change_taken_as_resolved": "57%"}, "Tauc gap": {"bar": "missed, with an error in a change of 23%, against a bar of 9% and 39% for predicting no change", "least_change_taken_as_resolved": "26%"}, "mean bond length": {"bar": "missed, with an error in a change of 2.7% among films, against a bar of 2% and 22% for predicting no change", "least_change_taken_as_resolved": "4%"}, "mean coordination number": {"bar": "missed, with an error in a change of 13% (15% among films), against a bar of 10% and 69% for predicting no change", "least_change_taken_as_resolved": "17%"}}}, "atoms_in_the_cell": {"Hf": 12, "O": 66, "Ti": 21}, "density_g_per_cm3": 5.721, "youngs_modulus_gpa": 114.643, "mean_coordination": 5.606, "mean_bond_length_angstrom": 1.991, "formation_energy_ev_per_atom": -3.433, "bulk_modulus_gpa": 96.872, "shear_modulus_gpa": 44.0, "failures": [], "structure_from_the_learned_potential": {"cubic_cell_side_angstrom": 10.671, "positions_angstrom": {"Hf": [[7.544, 8.137, 7.186], [8.852, 3.482, 7.563], [4.461, 1.449, 5.904], [2.424, 3.777, 0.413], [3.364, 5.433, 3.198], [10.307, 2.147, 10.394], [7.39, 9.672, 10.132], [2.813, 4.863, 6.69], [7.299, 4.517, 10.252], [9.179, 0.294, 7.052], [8.961, 9.617, 3.934], [2.463, 7.033, 9.759]], "O": [[5.817, 3.162, 9.397], [2.481, 1.073, 6.606], [8.821, 3.26, 9.6], [6.189, 8.308, 8.777], [5.838, 2.982, 5.975], [2.197, 2.182, 1.943], [8.67, 4.542, 1.562], [7.848, 9.966, 8.183], [9.989, 5.047, 7.159], [5.175, 6.391, 3.322], [9.152, 7.435, 8.273], [8.297, 6.235, 10.26], [3.066, 5.149, 9.874], [6.753, 3.038, 0.977], [10.28, 2.147, 7.029], [2.164, 0.03, 8.877], [7.223, 4.706, 8.115], [5.067, 9.031, 2.785], [0.683, 1.524, 4.01], [3.65, 3.627, 4.206], [1.39, 2.759, 9.292], [0.389, 10.529, 6.264], [7.44, 0.889, 0.157], [1.993, 10.058, 2.511], [0.346, 3.83, 0.602], [8.718, 9.243, 5.947], [7.681, 5.482, 3.859], [3.375, 8.392, 8.587], [0.069, 6.843, 5.813], [0.825, 0.603, 0.378], [10.278, 6.91, 1.53], [1.822, 5.147, 1.915], [3.907, 0.913, 4.033], [5.128, 1.28, 1.842], [10.175, 10.028, 2.304], [0.708, 8.759, 8.217], [0.438, 6.353, 9.613], [6.718, 8.376, 0.77], [7.432, 0.053, 2.755], [2.194, 7.413, 3.055], [4.686, 10.648, 7.219], [7.643, 8.182, 3.59], [3.684, 2.091, 10.224], [9.381, 9.108, 10.401], [3.818, 2.957, 7.521], [4.746, 5.353, 7.044], [8.529, 3.729, 5.529], [1.966, 6.284, 7.725], [6.161, 0.625, 4.974], [9.577, 1.832, 1.64], [4.08, 3.959, 1.751], [2.429, 8.732, 5.793], [10.36, 5.096, 3.751], [0.075, 8.436, 3.941], [6.269, 5.613, 1.105], [5.363, 10.622, 9.911], [1.544, 3.51, 5.988], [8.849, 0.861, 4.908], [10.03, 0.565, 9.004], [5.983, 8.073, 5.865], [3.945, 7.329, 0.598], [7.978, 6.574, 5.91], [1.287, 8.495, 0.237], [7.752, 1.794, 7.093], [7.21, 2.781, 3.386], [2.626, 5.945, 5.026]], "Ti": [[9.69, 7.246, 10.395], [6.622, 7.074, 4.529], [2.734, 1.781, 8.669], [0.495, 9.923, 9.806], [0.935, 1.851, 5.769], [3.745, 2.407, 2.797], [7.472, 2.046, 5.145], [5.554, 1.754, 10.619], [10.524, 5.143, 1.967], [5.596, 3.913, 7.563], [4.79, 9.455, 8.563], [7.814, 1.649, 1.889], [0.036, 6.698, 7.686], [9.266, 5.409, 5.217], [5.494, 10.643, 3.221], [1.491, 7.548, 4.827], [5.416, 7.449, 1.551], [0.81, 0.742, 2.367], [7.106, 4.561, 2.451], [0.984, 8.587, 2.204], [1.813, 9.815, 7.112]]}}, "structure_relaxed_by_dft": {"cubic_cell_side_angstrom": 10.685, "positions_angstrom": {"Hf": [[7.564, 8.146, 7.19], [8.859, 3.484, 7.565], [4.459, 1.458, 5.915], [2.415, 3.768, 0.421], [3.364, 5.46, 3.192], [10.31, 2.14, 10.405], [7.406, 9.696, 10.139], [2.815, 4.867, 6.691], [7.311, 4.507, 10.261], [9.188, 0.294, 7.067], [8.983, 9.635, 3.951], [2.461, 7.045, 9.775]], "O": [[5.837, 3.14, 9.399], [2.478, 1.076, 6.602], [8.838, 3.265, 9.605], [6.205, 8.337, 8.775], [5.85, 2.989, 5.99], [2.189, 2.197, 1.964], [8.673, 4.552, 1.54], [7.865, 9.975, 8.194], [10.002, 5.054, 7.171], [5.182, 6.409, 3.323], [9.171, 7.448, 8.278], [8.283, 6.239, 10.263], [3.048, 5.156, 9.9], [6.748, 3.04, 0.982], [10.298, 2.144, 7.058], [2.16, 0.041, 8.874], [7.229, 4.704, 8.121], [5.094, 9.054, 2.777], [0.681, 1.502, 4.021], [3.665, 3.647, 4.224], [1.391, 2.749, 9.32], [0.383, 10.535, 6.278], [7.462, 0.899, 0.164], [1.995, 10.068, 2.501], [0.337, 3.827, 0.596], [8.738, 9.253, 5.954], [7.693, 5.485, 3.859], [3.386, 8.409, 8.627], [0.077, 6.838, 5.821], [0.83, 0.605, 0.378], [10.302, 6.909, 1.511], [1.817, 5.144, 1.918], [3.904, 0.924, 4.043], [5.13, 1.29, 1.853], [10.196, 10.037, 2.305], [0.731, 8.768, 8.239], [0.434, 6.378, 9.629], [6.723, 8.382, 0.741], [7.447, 0.063, 2.774], [2.181, 7.411, 3.059], [4.683, 10.68, 7.243], [7.674, 8.195, 3.586], [3.689, 2.105, 10.25], [9.397, 9.116, 10.415], [3.809, 2.965, 7.522], [4.743, 5.358, 7.059], [8.546, 3.729, 5.535], [1.974, 6.285, 7.743], [6.162, 0.646, 4.981], [9.601, 1.827, 1.645], [4.077, 3.969, 1.76], [2.425, 8.746, 5.796], [10.367, 5.097, 3.745], [0.069, 8.445, 3.956], [6.275, 5.609, 1.111], [5.388, 10.652, 9.93], [1.535, 3.516, 5.992], [8.859, 0.865, 4.928], [10.042, 0.557, 9.024], [6.006, 8.079, 5.864], [3.949, 7.318, 0.619], [7.997, 6.58, 5.909], [1.305, 8.522, 0.244], [7.766, 1.791, 7.105], [7.24, 2.782, 3.383], [2.626, 5.945, 5.027]], "Ti": [[9.674, 7.251, 10.397], [6.647, 7.088, 4.525], [2.745, 1.787, 8.693], [0.509, 9.929, 9.822], [0.929, 1.859, 5.781], [3.747, 2.432, 2.818], [7.483, 2.058, 5.156], [5.571, 1.765, 10.65], [10.542, 5.143, 1.953], [5.599, 3.918, 7.575], [4.799, 9.48, 8.588], [7.837, 1.644, 1.897], [0.043, 6.696, 7.7], [9.286, 5.414, 5.218], [5.49, 10.673, 3.228], [1.494, 7.551, 4.83], [5.436, 7.455, 1.552], [0.82, 0.751, 2.365], [7.117, 4.566, 2.448], [0.969, 8.604, 2.208], [1.814, 9.838, 7.109]]}}, "run_times": ["melt and quench on the learned potential PET-MAD-S 1.6 (with VASP's single points, to correct its pressure), 6 runs (99 to 102 atoms): 6,796 to 10,091 s each on 4 vCPUs (AMD EPYC, Intel Xeon).", "r²SCAN+rVV10 relaxation in VASP, 6 runs (99 to 102 atoms): 483 to 1,843 s each on 16 vCPUs (AMD EPYC, Intel Xeon).", "r²SCAN response to a field in VASP, 4 runs (102 atoms): 914 to 2,208 s each on 16 vCPUs (AMD EPYC, Intel Xeon).", "r²SCAN+rVV10 force constants in VASP, 4 runs (102 atoms): 738 to 1,289 s each on 16 vCPUs (AMD EPYC, Intel Xeon).", "r²SCAN+rVV10 elastic constants in VASP, 6 runs (99 to 102 atoms): 1,223 to 3,535 s each on 16 vCPUs (AMD EPYC, Intel Xeon).", "HSE06 levels in VASP, 4 runs (102 atoms): 169 to 310 s each on 16 vCPUs (AMD EPYC, Intel Xeon).", "r²SCAN optical spectrum in VASP, 4 runs (102 atoms): 842 to 1,036 s each on 16 vCPUs (AMD EPYC, Intel Xeon)."]}